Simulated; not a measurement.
{"formula": "LaIrCd", "space_group": "Cmcm", "property": "electric field gradients and quadrupole couplings", "method": {"name": "r²SCAN", "program": "dft", "known_error": "These runs use's own PAW data, which differ from the ground state's."}, "notes": ["The gradients are for atoms at rest. Vzz is the tensor's principal value of largest size. A coupling is the size of eQVzz/h, for the isotope's tabulated quadrupole moment Q (Stone, IAEA, INDC(NDS)-0833, 2021).", "Spin–orbit coupling is left out, which can move the gradients at and beside Ir. In our tests it moved some heavy elements' by next to nothing, and Bi's in Bi₂Se₃ by over half."], "caution": "Some of these results are doubtful; see the notes after them.", "values": {"sites": {"La": {"Vzz_1e21_V_per_m2": -7.34, "asymmetry": 0.52, "isotope": "139La", "quadrupole_coupling_size_MHz": 36.6, "highest_NQR_line_MHz": 7.62}, "Ir": {"Vzz_1e21_V_per_m2": 24.2, "asymmetry": 0.8, "Vzz_axis": "along a", "isotope": "191Ir", "quadrupole_coupling_size_MHz": 478, "highest_NQR_line_MHz": 263}, "Cd": {"Vzz_1e21_V_per_m2": -12.0, "asymmetry": 0.03}}}, "structure": {"cell": {"a": 4.035, "b": 17.666, "c": 4.056}, "sites": [["La", "4c", 0, 0.095, 0.25], ["Ir", "4c", 0, 0.4491, 0.25], ["Cd", "4c", 0, 0.2907, 0.25]], "relaxed_in": "r²SCAN", "starting_structure": "a calculated one from the Alexandria database"}, "ground_state": {"method": "r²SCAN", "program": "dft", "energy_above_hull_meV_per_atom": 21, "magnetic_order": "none"}, "notes_on_the_results": {"notes": ["By Löwdin's projections in the DFT code, Ir's d orbitals hold 8.17 electrons, and dxy + dx²−y² − (dxz + dyz)/2 − dz² is −0.14, with z along the axis of Vzz. These counts move charge from anions to cations, so they compare only between sites with like neighbours, and to about 0.03 electron. A positive imbalance makes Vzz more positive, but uneven p orbitals, which aren't counted, often outweigh it.", "The gradient at Ir is less sure than the known error says.", "At La and Cd, a coarser mesh of k-points may change the gradient by up to a quarter, or by 0.04 × 10²¹ V/m² where it is small.", "The remaining notes are on the crystal's structure and ground state.", "The crystal lies 21 meV per atom above another structure of this formula, one built by analogy with a form of CeIrGa, in space group Pnma."]}, "run_times": {"this_property": ["r²SCAN single point with electric field gradients (6 atoms, 2,700 k-points): 77 s on 4 vCPUs (Intel Xeon).", "r²SCAN single point with electric field gradients on a coarser k-mesh as a check (6 atoms, 1,404 k-points): 82 s on 4 vCPUs (Intel Xeon).", "r²SCAN single point (6 atoms, 576 k-points): 36 s on 4 vCPUs (Intel Xeon).", "Together these used 13 vCPU-minutes."]}}